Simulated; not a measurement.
{"formula": "Rb2CaH2Cl2", "space_group": "I4/mmm", "property": "refractive index and optical absorption", "method": {"name": "r²SCAN+rVV10 by independent particles, moved to HSE06's gap, without excitons, local fields, phonons or spin–orbit coupling", "program": "dft", "known_error": "In our tests on 54 crystals with direct gaps over 1.2 eV, it missed the refractive index measured below the gap by 3% on average, while Abbe numbers were about a quarter too high, and absorption near the edge was often only half the measured."}, "notes": ["The onsets rest on HSE06's gap, which is too narrow in such halides, and leave out excitons, which lower a real edge and so take back part of that error. In our tests on five, that gap lay from 1.5 eV under the measured edge of absorption to 0.3 above it.", "Coordinates of k are in the reciprocal axes of the conventional cell.", "The remaining notes are on the crystal's structure and ground state.", "The gap in r²SCAN+rVV10 is typically 20 to 30% too narrow, by our tests."], "values": {"refractive_index_at_long_wavelengths": 1.63, "electronic_permittivity": 2.66, "refractive_index_at_589_nm": 1.66, "refractive_index_at_589_nm_by_polarisation": {"across c": 1.65, "along c": 1.67}, "birefringence_at_long_wavelengths": 0.013, "birefringence_at_589_nm": 0.014, "abbe_number": 36, "onset_of_direct_absorption_at_1_per_μm_eV": 5.02, "onset_above_band_gap_eV": 0.01, "onset_of_direct_absorption_at_10_per_μm_eV": 5.9, "direct_absorption_at_589_nm_per_μm": 0, "efficiency_of_an_ideal_solar_cell_0.5_μm_thick_by_direct_absorption_percent": 0.0}, "structure": {"cell": {"a": 4.589, "c": 16.544}, "sites": [["Rb", "4e", 0, 0, 0.3625], ["Ca", "2a", 0, 0, 0], ["H", "4c", 0, 0.5, 0], ["Cl", "4e", 0, 0, 0.1647]], "relaxed_in": "r²SCAN+rVV10", "starting_structure": "a calculated one from the Alexandria database"}, "ground_state": {"method": "r²SCAN+rVV10", "program": "dft", "energy_above_hull_meV_per_atom": 58, "magnetic_order": "none"}, "notes_on_the_results": {"notes": ["Every transition is moved up by 0.78 eV, which makes the least direct gap 5.02 eV, as in HSE06. That is also its band gap.", "The transition across r²SCAN+rVV10's least direct gap, at the zone-boundary point k = (0.5, 0.5, 0), is weak: its Kane energy 2|p|²/m is 0.63 eV, as a mean over polarisations (0.94 across c and 0.00 along c). The first transition at that point whose mean Kane energy is 1 eV or more lies 0.75 eV higher.", "Some polarisation reaches 1 per μm at 5.02 eV, and at 5.76 eV all of them do, a spread of 0.74 eV. By axis, it is first reached at 5.02 eV across c and 5.76 eV along c.", "Up to 12 eV, the mean ε₂, smoothed by 0.1 eV, has 5 peaks, of which the lowest in energy and the most prominent are 1.5 at 6.3 eV, 4.4 at 7.5 eV, 2.8 at 9.9 eV and 2.8 at 10.5 eV."]}, "run_times": {"this_property": ["HSE06 single point with band energies (7 atoms, 32 k-points, bands at 2 k-points): 12 s on 16 vCPUs (Intel Xeon).", "r²SCAN+rVV10 single point with independent-particle optics (7 atoms, 100 k-points, 50-point k-mesh for the optics, 60 bands, k·p interpolation between the k-points): 23 s on 4 vCPUs (Intel Xeon).", "r²SCAN+rVV10 single point with independent-particle optics (7 atoms, 100 k-points, 1 k-point for the optics, 22 empty bands): 14 s on 4 vCPUs (Intel Xeon).", "Together these used 5.7 vCPU-minutes."]}}